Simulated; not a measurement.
{"formula": "Ba2Zr6BCl17", "space_group": "I4/m", "property": "dielectric response", "method": {"name": "r²SCAN perturbation theory for the field, and r²SCAN+rVV10 finite displacements for the vibrations, at 0 K", "program": "dft", "known_error": "In our tests against measurements, in r²SCAN, electronic permittivities under 5, in transition metals' compounds, were typically 10% off (4 crystals), and static ones under 20 were 4% off (85, mostly measured at room temperature)."}, "notes": ["In our tests on crystals that have gaps under 1.5 eV and no Pb or Bi, the electronic permittivity was up to 40% off.", "The indices and the reflectance, at normal incidence, hold well below the gap and above the vibrations, and the polarisability is by Clausius and Mossotti's relation. A single permittivity is a mean over directions, and the single index and the reflectance follow from the mean electronic permittivity. The principal indices are listed lowest first, and the birefringence is their spread.", "Tensors have x along a and y in the plane of a and b, and a Born tensor is that of the atom at its site's listed position, with a row for each direction of the field. An element's sites are numbered in the structure's order.", "The listed frequencies are harmonic, at Γ and transverse, with each degenerate set given once. Stability away from Γ wasn't calculated.", "The remaining notes are on the crystal's structure and ground state.", "The gap of a halide in r²SCAN+rVV10 is typically 25 to 35% too narrow, by our tests."], "caution": "Some of these results are doubtful; see the notes after them.", "values": {"static_permittivity": 8.8, "electronic_permittivity": 4.3, "ionic_permittivity": 4.5, "refractive_index": 2.07, "principal_refractive_indices": [2.054, 2.054, 2.114], "birefringence": 0.06, "reflectance_below_the_gap": 0.122, "electronic_polarisability_Å3_per_formula_unit": 80.5, "static_permittivity_tensor": [[9.12, 0, 0], [0, 9.12, 0], [0, 0, 8.17]], "electronic_permittivity_tensor": [[4.22, 0, 0], [0, 4.22, 0], [0, 0, 4.47]], "born_charges_e": [{"site": "Ba", "mean": 3.06, "tensor": [[3.07, 0.32, 0], [-0.32, 3.07, 0], [0, 0, 3.04]]}, {"site": "Zr1", "mean": 2.24, "tensor": [[1.42, -0.07, 0], [0.07, 1.42, 0], [0, 0, 3.88]]}, {"site": "Zr2", "mean": 1.68, "tensor": [[1.39, 0.29, 0], [0.46, 2.58, 0], [0, 0, 1.05]]}, {"site": "B", "mean": 0.64}, {"site": "Cl1", "mean": -1.76, "tensor": [[-0.33, 0.02, 0], [-0.02, -0.33, 0], [0, 0, -4.62]]}, {"site": "Cl2", "mean": -0.93, "tensor": [[-0.74, 0.27, 0], [0.1, -1.58, 0], [0, 0, -0.46]]}, {"site": "Cl3", "mean": -1.32, "tensor": [[-0.7, -0.26, 0], [-0.08, -2.11, 0], [0, 0, -1.14]]}, {"site": "Cl4", "mean": -0.9, "tensor": [[-0.41, -0.23, -0.14], [-0.19, -1.34, -0.42], [-0.11, -0.44, -0.96]]}], "infrared_active_frequencies_cm-1": [53, 56, 86, 99, 119, 128, 133, 149, 150, 168, 173, 220, 226, 232, 254, 272, 286, 300, 303, 634, 663], "permittivity_that_each_adds": [2.19, 0.4, 0.03, 0.03, 0.01, 0.25, 0.02, 0.12, 0.39, 0.0, 0.01, 0.25, 0.04, 0.07, 0.02, 0.23, 0.23, 0.08, 0.11, 0.0, 0.0], "other_optical_frequencies_cm-1": [41, 53, 56, 77, 103, 117, 117, 120, 130, 138, 150, 151, 151, 156, 158, 161, 165, 182, 195, 211, 226, 230, 235, 238, 246, 249, 251, 257, 284, 292, 298, 317, 319, 340], "highest_polar_longitudinal_frequency_cm-1": 663}, "structure": {"cell": {"a": 11.404, "c": 9.893}, "sites": [["Ba", "4d", 0, 0.5, 0.25], ["Zr", "4e", 0, 0, 0.2342], ["Zr", "8h", 0.0741, 0.187, 0], ["B", "2a", 0, 0, 0], ["Cl", "2b", 0, 0, 0.5], ["Cl", "8h", 0.1249, 0.7106, 0], ["Cl", "8h", 0.1444, 0.4093, 0], ["Cl", "16i", 0.0827, 0.2088, 0.2557]], "relaxed_in": "r²SCAN+rVV10", "starting_structure": "a measured one from the Crystallography Open Database"}, "ground_state": {"method": "r²SCAN+rVV10", "program": "dft", "energy_above_hull_meV_per_atom": 0, "magnetic_order": "none"}, "notes_on_the_results": {"notes": ["The least direct gap is only 1.30 eV in r²SCAN+rVV10, whose gaps are usually too narrow, so the electronic permittivity and the figures that grow with it may be too large. In our tests r²SCAN's ε∞ was 7% above measurement in GaAs, but 29% in Cu₂O, whose band edge has d states.", "Of the 4.50 that the ions add to the mean permittivity, 2.19 comes from the vibration at 53 cm⁻¹ (kinetic energy 67% Ba, 23% Cl and 10% Zr), 0.40 from that at 56 cm⁻¹ (65% Ba, 22% Cl and 13% Zr) and 0.39 from that at 150 cm⁻¹ (63% Cl and 26% Zr). The polar vibrations' mean frequency, weighted by what each adds and taken over inverse squares, is 68 cm⁻¹.", "The lowest optical vibration's kinetic energy is 63% Ba and 28% Cl, and the highest one's 94% B.", "The structure's symmetry forbids piezoelectricity."]}, "run_times": {"this_property": ["r²SCAN+rVV10 finite-difference Γ-point phonons with their ground state (26 atoms, 32 k-points): 6.6 min on 16 vCPUs (Intel Xeon).", "r²SCAN DFPT permittivity and Born charges with their ground state (26 atoms, 32 k-points, further k-points of its own for the field's response): 51 s on 16 vCPUs (AMD EPYC).", "Together these used 2.0 vCPU-hours."]}}